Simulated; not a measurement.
{"what": "Modifying a surface, as before an etch: added I, on bare Cu(111)", "coverage": "6 I atoms in the cell, which is 9.1 per nm², or 1/2 for each (1×1) cell of the unreconstructed face", "series": "The coverage changes, through 1, 3, 4, 6 and 9 in the cell.", "method": "Plane-wave PAW DFT in our DFT code, with a smooth cutoff centred on 570 eV, a shifted 4×4 mesh, a dipole correction, and Gaussian smearing of 0.2 eV, extrapolated to zero. Slabs and gases were relaxed in r²SCAN+rVV10. RPBE and rev-vdW-DF2 are single points on the r²SCAN+rVV10 structures and lattice, and of those only rev-vdW-DF2 has dispersion. The cell keeps the untreated lattice, so a modified layer can be strained. Energies have no zero-point, thermal or spin–orbit terms, and none is a barrier. Each slab's energy had a search for lower electronic states, spin-polarised ones included. Each gas is the lowest of a few shapes, in each functional's own lowest spin, which needn't be the measured ground state.", "starting_surface": "Cu₆₀, over 65.9 Å². The slab was cut from the bulk crystal, with 5 atomic layers. The lowest 2 are held at the bulk's places.", "search": "Basin hopping with short anneals, on the learned potentials PET-MAD-XS and PET-MAD-S (1.6), which have no spin, tried 11,293 structures, with the added atoms on the surface, in its bonds and beneath it. From the lowest, 400 more were tried on another learned potential. The lowest structures on like materials, at a lower coverage (repeated at other sites), at a neighbouring coverage (after a further search) and with other added elements were also tried here, first on a learned potential. The surface's own atoms could move, but none was added or lost. A structure didn't count if a molecule had come off, if two like added atoms had bonded, if one lay among the held atoms, or if it stood over 6 Å above the starting top. DFT calculated 24 of them and relaxed 10, with PET-MAD-S choosing the optimiser's steps. DFT ranked them without spin, apart from the few that had a search for lower states, and then tried 21 of the others again with spin. The lowest in this cell needn't be the real surface's form, nor one that it can reach.", "known_errors": "This kind's check against measurements passed for structures, and missed for energies and levels. In r²SCAN+rVV10, 25 bond lengths of adatoms on metals, Si and Ge were off by a mean 1.3% (0.03 Å), and the commonest site was right in all 30 layers, though for I on Ni(100) the lowest structure was a rebuilt one, and not the measured overlayer. It overbound H, O, Cl and I on metals by a mean 12% of the bond to the free atom (0.41 eV in 14 cases, against a mark of 8%), and by 28% in the four with a halogen. On those 14, rev-vdW-DF2 erred by 12% and RPBE by 5%. They take the lowest calculated coverage, which can be below the measured one. In r²SCAN+rVV10, eight changes of a work function, ionisation energy or electron affinity were off by a mean 38% (0.51 eV, against a mark of 25%), and 11 of 12 measured signs were right. The largest error was 87% (2.6 eV), for O on diamond, where the search found a rebuilt layer that the real surface needn't have. Against nine measured enthalpies of reactions among main-group gases, the bare electronic energies were off by a mean 2% (0.16 eV) in r²SCAN+rVV10, 8% in RPBE, 5% in rev-vdW-DF2 and 2% in HSE06. Against four of tungsten's fluorides, which also lack spin–orbit coupling, r²SCAN+rVV10 overbound by a mean 7% (0.9 eV). Removal energies haven't been checked against measurements, and aren't etch rates. They can jump by several eV between coverages, with how well the hole heals. Of about 1,600 whose remaining atoms another calculation also reached, a fifth were over 10% lower with the rest in its lowest known form. RPBE's removal energies can be far below the others'. In one test each on Si, TiN and HfO₂, relaxing the slabs in RPBE at its own volume raised them by 1, 5 and 19% (up to 0.65 eV), which closed under a fifth of that difference. A second search, twice as hard and from another seed, ended over 0.05 eV a cell above or below the first in 3 of 78 plain overlayers, and in 33 of 76 rebuilt layers. Those 33 differed by a median 3% of the mean reaction energy (0.04 eV), and four by over 10%. On the same structures and one k-point, VASP differed from our DFT code by a mean 0.7% in both 173 reaction energies (0.01 eV) and 100 removal energies (0.03 eV). Lower structures can still have been missed. A rebuilt layer's shift of levels depends on the structure that its search ended in, which all the methods share. In 76 such layers a second search moved it by a mean 22% (0.24 eV) in r²SCAN+rVV10, and by up to 2 eV, with a change of sign. It moved 78 plain overlayers' shifts by a mean 4%, and seven of those by 0.05 to 0.5 eV.", "lowest_structure_in_r²SCAN+rVV10": "Back bonds broken in the cell: 9. Added atoms that lie beneath a neighbour: 1. Atoms other than H, N, O, S and halogens that lie over 1.2 Å from the starting places that they best match: 1 Cu (up to 4.7 Å; 1 lifted by over 1.5 Å, and at most 4.5).", "reaction_energies_eV (negative is downhill)": [{"reaction": "1/2 I₂(g) → I(surface)", "mean_from_the_starting_surface": {"r²SCAN+rVV10": -1.34, "RPBE": -0.67, "rev-vdW-DF2": -1.14}, "methods_on_its_sign": "they agree", "mean_from_4_to_6_in_the_cell": {"r²SCAN+rVV10": 0.13, "RPBE": 0.21, "rev-vdW-DF2": 0.04}}, {"reaction": "I(g) → I(surface)", "mean_from_the_starting_surface": {"r²SCAN+rVV10": -2.38, "RPBE": -1.67, "rev-vdW-DF2": -2.25}, "methods_on_its_sign": "they agree"}, {"reaction": "HI(g) → I(surface) + 1/2 H₂(g)", "mean_from_the_starting_surface": {"r²SCAN+rVV10": -1.29, "RPBE": -0.63, "rev-vdW-DF2": -1.13}, "methods_on_its_sign": "they agree"}], "taking_off_an_atom": {"about": "The energy to take one atom of the surface into the gas, alone or with ligands from within 5 Å. PET-MAD-S ranked up to 12 unlike atoms that have enough within that reach, mostly with only their own and the nearest others, and DFT relaxed what the easiest of those left behind. That had no further search, so each value is an upper bound on its reaction's energy in this cell. A lone atom was taken from a modified site. Bonds and moves are net changes, since a like atom can drop into the hole. Only these products were tried.", "from_this_surface": [{"leaves_as": "CuI₂(g)", "its_unpaired_electrons_in_r²SCAN+rVV10": 1, "energy_eV": {"r²SCAN+rVV10": 0.96, "RPBE": 0.04, "rev-vdW-DF2": 0.92}, "methods_on_the_sign": "they agree", "bonds_cut": {"Cu–I": 1}, "its_ligands": "It had 2 of its 2 ligands already.", "atoms_tried": 1, "largest_move_of_the_rest_Å": 0.15}], "from_the_starting_surface": [{"leaves_as": "Cu(g)", "its_unpaired_electrons_in_r²SCAN+rVV10": 1, "energy_eV": {"r²SCAN+rVV10": 5.08, "RPBE": 3.77, "rev-vdW-DF2": 4.41}, "methods_on_the_sign": "they agree", "bonds_cut": {"Cu–Cu": 9}, "atoms_tried": 1, "largest_move_of_the_rest_Å": 0.04}], "gave_no_value": ["CuI"]}, "the_modified_layer": {"about": "All in r²SCAN+rVV10, as means over each group. For the surface's own atoms, two numbers are the values before and after the modification. Bonds are judged by distance. A back bond joins two of the starting surface's atoms, other than H and terminal groups, and counts as broken once it's 25% longer or another atom has gone into it. ICOHP (more negative for a stronger covalent bond, and not a bond energy) and the bond order ICOBI come from our DFT code's own, still provisional projection, and compare only between bonds of the same elements. Bader's charges are left out where their basins are in doubt. Löwdin's depend on the projection, and show only trends.", "added_atoms": [{"atoms": "3 I, bonded to 3 Cu", "height_over_those_Å": 2.16, "Bader_charge_e": -0.21, "Löwdin_charge_e": -0.22, "I–Cu": {"length_Å": 2.623, "range_Å": [2.57, 2.68], "ICOHP_eV": -1.3, "ICOBI": 0.22}}, {"atoms": "2 I, bonded to 1 Cu", "height_over_those_Å": 0.48, "Bader_charge_e": -0.37, "Löwdin_charge_e": -0.4, "I–Cu": {"length_Å": 2.411, "ICOHP_eV": -2.51, "ICOBI": 0.46}}, {"atoms": "1 I, bonded to 3 Cu, with at least one of those over 0.6 Å above it", "height_over_those_Å": 0.32, "Bader_charge_e": -0.23, "Löwdin_charge_e": -0.24, "I–Cu": {"length_Å": 2.627, "range_Å": [2.57, 2.74], "ICOHP_eV": -1.23, "ICOBI": 0.19}}], "lowest_and_highest_added_atom_over_the_starting_top_Å": [1.8, 5.05], "mean_distance_to_the_nearest_like_added_atom_Å": {"I": 3.9}, "the_surface's_atoms": [{"atoms": "11 Cu, bonded to 1 I of the added atoms", "rise_Å": 0.0, "Bader_charge_e": [-0.03, 0.1], "change_of_Löwdin_charge_e": 0.13, "back_bonds_an_atom": {"before": 9.0, "kept": 8.5, "broken": 0.5}, "kept_back_bonds": {"to": "Cu", "length_Å": [2.512, 2.512], "ICOHP_eV": [-0.85, -0.84], "ICOBI": [0.122, 0.115]}}, {"atoms": "1 lifted Cu, bonded to 3 I of the added atoms", "rise_Å": 4.51, "Bader_charge_e": [-0.03, 0.42], "change_of_Löwdin_charge_e": 0.42, "back_bonds_an_atom": {"before": 9.0, "kept": 0.0, "broken": 9.0}}], "broken_back_bonds_in_the_cell": 9}, "levels_eV": {"work_function_before_and_after": {"r²SCAN+rVV10": [4.95, 6.37], "RPBE": [4.66, 6.03], "rev-vdW-DF2": [5.06, 6.25]}, "its_change": {"r²SCAN+rVV10": 1.42, "RPBE": 1.37, "rev-vdW-DF2": 1.19}}, "other_structures": {"others_that_r²SCAN+rVV10_relaxed_to_within_0.01_to_0.2_eV_a_cell": 1, "some_with_other_sites_or_bonds (which needn't be the next lowest)": [{"r²SCAN+rVV10_energy_above_this_one_eV_a_cell": 0.01, "added_atoms": "2 I bonded to 1 Cu; 2 I bonded to 3 Cu; 1 I bonded to 2 Cu; 1 I bonded to 4 Cu, with at least one of those over 0.6 Å above it. Broken bonds of the surface's own: 9."}, {"r²SCAN+rVV10_energy_above_this_one_eV_a_cell": 0.32, "added_atoms": "2 I bonded to 2 Cu; 2 I bonded to 3 Cu; 2 I bonded to 3 Cu, with at least one of those over 0.6 Å above it. Broken bonds of the surface's own: 17."}, {"r²SCAN+rVV10_energy_above_this_one_eV_a_cell": 0.36, "added_atoms": "3 I bonded to 2 Cu; 1 I bonded to 3 Cu; 1 I bonded to 3 Cu, with at least one of those over 0.6 Å above it; 1 I bonded to 4 Cu, with at least one of those over 0.6 Å above it. Broken bonds of the surface's own: 17."}]}, "structure": {"about": "Relaxed in r²SCAN+rVV10, in Cartesian Å, and without its 36 deepest atoms.", "cell": [[8.721, 0.0, 0.0], [-4.36, 7.553, 0.0], [0.0, 0.0, 28.0]], "added": ["I 0.00 7.54 15.24", "I 4.38 4.71 15.15", "I -0.06 2.48 12.41", "I 2.19 6.22 12.36", "I -2.23 6.17 12.33", "I 4.10 2.06 11.99"], "others": ["Cu 4.36 2.35 14.71", "Cu 1.51 2.50 10.23", "Cu 5.76 0.05 10.23", "Cu -0.73 3.78 10.20", "Cu 7.99 1.25 10.20", "Cu 3.64 6.29 10.19", "Cu -0.71 6.29 10.19", "Cu 1.45 0.00 10.19", "Cu 1.44 5.03 10.18", "Cu 3.62 3.79 10.16", "Cu 5.79 5.00 10.15", "Cu 5.83 2.52 10.15", "Cu 2.90 2.49 8.18", "Cu 7.25 0.01 8.18", "Cu 0.74 1.24 8.18", "Cu 0.75 3.77 8.18", "Cu 5.06 1.24 8.18", "Cu 0.70 6.30 8.17", "Cu 2.91 0.00 8.17", "Cu -1.44 5.02 8.16", "Cu 5.07 6.30 8.15", "Cu 7.25 2.51 8.15", "Cu 2.91 5.02 8.15", "Cu 5.09 3.78 8.13"]}, "run_times": ["r²SCAN+rVV10 relaxation of the starting surface in our DFT code, with other functionals' single points (60 atoms): 831 s on 16 vCPUs (AMD EPYC).", "r²SCAN+rVV10 relaxations of a gas in our DFT code, with other functionals' single points, 6 runs (1 to 3 atoms): 29 to 1,173 s each on 8 vCPUs (AMD EPYC).", "relaxations with the treatment undone, on the learned potential PET-MAD-S (1.6): 21 s on 32 vCPUs (Intel Xeon 6975P-C).", "r²SCAN+rVV10 relaxations of the surfaces that products leave behind, in our DFT code, with other functionals' single points, 3 runs (59 to 64 atoms): 334 to 792 s each on 32 vCPUs (AMD EPYC, Intel Xeon 6975P-C).", "basin hopping on the learned potentials PET-MAD-XS and PET-MAD-S (1.6), 3 runs (66 atoms): 672 to 1,194 s each on 16 vCPUs (AMD EPYC, Intel Xeon).", "random changes to structures, with no calculation, 2 runs: 5 to 8 s each on 4 vCPUs (AMD EPYC).", "relaxations with a learned potential, and not DFT, 5 runs (66 atoms): 2 to 22 s each on one shared H100.", "r²SCAN+rVV10 relaxations of a coverage's candidates in our DFT code, with other functionals' single points, 4 runs (66 atoms): 1,043 to 11,275 s each on 32 vCPUs (AMD EPYC, Intel Xeon, Intel Xeon 6975P-C)."]}